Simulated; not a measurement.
{"formula": "SrMg4Ga", "space_group": "Cmcm", "property": "plasma frequency and Fermi velocity", "method": {"name": "r²SCAN", "program": "The DFT code and BoltzTraP2 26.3.1", "known_error": "In our tests on 28 metals, its plasma frequencies missed the measured ones by 13% in the median and were mostly too high, most of all in the magnets Fe and FeSn, at 1.7 and 2.6 times the measured."}, "notes": ["BoltzTraP2 interpolated the bands from 847 irreducible k-points. The sums over the Fermi surface are at 300 K, without spin–orbit coupling. The plasma frequency is Drude's, unscreened. All electrons are taken to have one mean free path λ, which isn't calculated. Correlations that make electrons heavier are left out."], "structure": {"cell": {"a": 4.461, "b": 17.728, "c": 7.806}, "sites": [["Sr", "4c", 0, 0.376, 0.25], ["Mg", "4a", 0, 0, 0], ["Mg", "4c", 0, 0.5806, 0.25], ["Mg", "8f", 0, 0.1863, 0.0619], ["Ga", "4c", 0, 0.7376, 0.25]], "relaxed_in": "r²SCAN", "starting_structure": "a calculated one from the Alexandria database"}, "values": {"plasma_frequency_eV": 3.93, "rms_fermi_velocity_1e5_m_per_s": 5.41, "resistivity_times_mean_free_path_1e-16_ohm_m2": 19.1, "lowest_plasma_frequency_eV": 3.35, "highest_plasma_frequency_eV": 4.63, "resistivity_times_mean_free_path_along_best_axis_1e-16_ohm_m2": 15.6, "resistivity_times_mean_free_path_along_worst_axis_1e-16_ohm_m2": 24.5}, "ground_state": {"method": "r²SCAN", "program": "dft", "energy_above_hull_meV_per_atom": 33, "magnetic_order": "none"}, "notes_on_the_results": {"notes": ["The plasma frequency is 4.63 eV along a, 3.69 along c and 3.35 along b, with a root mean square of 3.93. On their own k-mesh, these sums have 0.52 states per eV and atom at the Fermi level.", "The resistivity times λ is 15.6 × 10⁻¹⁶ Ω m² along a, 19.0 along c and 24.5 along b, with a harmonic mean of 19.1."]}, "run_times": {"this_property": ["r²SCAN single point with band energies, 7 runs (12 atoms, 160 k-points): from 8 s (bands at 64 k-points) to 25 s (bands at 847 k-points) on 16 vCPUs (AMD EPYC), summing to 1.9 min.", "BoltzTraP2, band interpolation and Boltzmann transport, 4 runs (12 atoms, 8 bands): from 5 s (64 irreducible k-points) to 9 s (847 irreducible k-points) on 4 vCPUs (AMD EPYC), summing to 25 s.", "Together these used 32 vCPU-minutes."]}}